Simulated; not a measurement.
{"formula": "Ge(TeO3)2", "space_group": "P2_1/c", "property": "point defect", "of": {"defect": "F on O's site", "site": ["O", "4e", 0.2742, 0.7076, 0.588]}, "method": {"name": "r²SCAN supercell at one k-point, searched from several starting structures in PBEsol, corrected for its size, and set against HSE06's band edges", "program": "VASP 6.6.1, with our DFT code for the band edges and the permittivity, and pydefect 0.10.1 for the correction", "known_error": "Twenty donors' levels were 0.15 eV from measured ones on average, but the seven deeper than 0.1 eV were 0.4 off and the worst 1.4; formation energies were 0.5 eV off for Schottky and Frenkel pairs, nearly all in halides, and a like calculation of neutral oxygen vacancies was 0.8 eV off."}, "notes": ["The remaining notes are on the crystal's structure and ground state.", "The gap in r²SCAN is typically 20 to 30% too narrow, by our tests."], "caution": "Some of these results are doubtful; see the notes after them.", "structure": {"cell": {"a": 5.249, "b": 7.129, "c": 8.955, "beta": 124.51}, "sites": [["Ge", "2a", 0, 0, 0], ["Te", "4e", 0.3, 0.1565, 0.7804], ["O", "4e", 0.1867, 0.0877, 0.2383], ["O", "4e", 0.2742, 0.7076, 0.588], ["O", "4e", 0.2882, 0.1477, 0.9887]], "relaxed_in": "r²SCAN", "starting_structure": "a measured one from the Crystallography Open Database"}, "values": {"host_band_gap_eV": 5.38, "stable_charges": [1, 0, -1], "transition_levels": [{"charges": "+1/0", "above_valence_band_eV": 3.18, "below_conduction_band_eV": 2.19}, {"charges": "0/-1", "above_valence_band_eV": 4.08, "below_conduction_band_eV": 1.29}], "formation_energy_with_fermi_level_at_valence_band_top_eV": {"+1": -1.98, "0": 1.21, "-1": 5.29}, "formation_energy_with_fermi_level_in_mid_gap_eV": 0.71, "growth_for_these_energies": {"favours_the_defect": "most", "chemical_potentials_from_elements_at_0_K_eV": {"F": -2.86, "O": -1.61}, "in_equilibrium_with": ["elemental Te", "solid GeO₂ from the Materials Project", "solid Te₂O₃F₂ from the Materials Project"]}, "unpaired_electrons": {"+1": 0, "0": 1, "-1": 0}, "capture_of_a_carrier": {"charge_before": 0, "captures": "hole", "zero_phonon_line_eV": 3.18, "relaxation_energy_eV": 1.4, "mean_phonon_energy_meV": 45, "huang_rhys_factor": 31.5, "classical_barrier_to_nonradiative_capture_eV": 0.57, "emission_peak_if_radiative_eV": 1.78, "emission_width_at_300_K_eV": 0.7}}, "ground_state": {"method": "r²SCAN", "program": "our DFT code", "energy_above_hull_meV_per_atom": 0, "magnetic_order": "none"}, "notes_on_the_results": {"notes": ["Charges from +1 to −1 were calculated, in a supercell of 72 atoms whose images lie 10.5 Å apart. There, at one mean-value k-point, away from Γ, VASP relaxed 14 defect structures with PBEsol, and then, with r²SCAN, the best at each charge that the defect held. A relaxation stops, often at its first step in the second functional, once it is predicted to gain under 4 meV more in the first or 8 meV in the second, and that gain is counted. One that runs out of steps may have up to 50 meV left. The size correction (after Kumagai and Oba) uses a static permittivity of 7.6 to 9.2 by axis. Of three sites it is on the one that is lowest at a charge of +1, by 0.01 and 0.07 eV in PBEsol. Its other charges were started only there, and on another site its levels may differ.", "Aligned by the mean electrostatic potential, HSE06's valence-band top lies 0.62 eV below r²SCAN's, and its conduction-band bottom 0.30 eV above r²SCAN's, whose gap is 4.46 eV with the supercell's settings. These values leave out spin–orbit coupling, which narrows the ground state's gap by 0.09 eV. Unless it is said below, a deep level stays put while those edges move, so its depth changes by that edge's shift.", "At a charge of +1, it has 1 Te at 1.97 Å and 1 Ge at 2.19 Å, where O had 1 Te at 1.88 Å and 1 Ge at 1.90 Å. At a charge of 0, with one unpaired electron and 66% of the atoms' spin on one Te, it has 1 Ge at 1.85 Å, where O had 1 Te at 1.88 Å and 1 Ge at 1.90 Å (of which 1 Te is now 2.64 Å away). At a charge of −1, it has 1 Ge at 1.81 Å, where O had 1 Te at 1.88 Å and 1 Ge at 1.90 Å (of which 1 Te is now 3.05 Å away), and one Te atom has moved 1.1 Å away from the defect's site.", "At a charge of 0 the defect can capture a hole from the valence-band top, which frees 3.18 eV. The atoms then move, by 5.9 amu^½ Å in mass-weighted distance, and give 1.40 eV to phonons, so the emission peaks at 1.78 eV. Of that relaxation, 0.24 eV is the correction for the cell's size, mostly for the ions' polarisation beyond it. The motion and its forces are only those within the cell. By the forces that set off that motion, the phonons' mean energy is 45 meV, and so the Huang–Rhys factor is 31. That makes the band 0.59 eV wide at half its height in the cold, and 0.70 eV at 300 K. The two states' parabolas cross 0.57 eV up, which is the classical barrier to capture without light. Any error in HSE06's gap passes into these energies. Stiff modes rule the phonons' mean energy, so the Huang–Rhys factor is a lower bound. The hole is taken from its band's edge, though by this method it first traps itself in this crystal, by 0.50 eV, which would lower the zero-phonon line by as much. In our tests in GaN, this method's emission peaks were 0.15 to 0.9 eV too low.", "At a charge of −1 at least one starting structure didn't settle, or rearranged the whole cell, and is left out.", "F₂ and O₂ are taken as no richer than at 1000 K and 1 bar, and all else is at 0 K. With the Fermi level less than 1.98 eV above the valence-band top, or less than 0.08 eV below the conduction-band bottom, its energy is below zero, so it would form until it had pushed the Fermi level back.", "Only the nearest neighbours are listed, so longer bonds may be left out. HSE06 often makes so wide a gap too narrow, by a few tenths of an eV or, in the widest, by over 2 eV, so levels may lie further from one edge or both than is given, and one just inside the true gap may be missed. The edges' error also passes into the formation energies of charged states, and of those with a shallow or localised carrier."]}, "run_times": {"this_property": ["Our DFT code, r²SCAN single point (18 atoms, 36 k-points): 9 s on 4 vCPUs (AMD EPYC).", "Our DFT code, HSE06 single point with band energies (18 atoms, 24 k-points, bands at 4 k-points): 73 s on 16 vCPUs (AMD EPYC).", "Our DFT code, r²SCAN single point with band energies (18 atoms, 64 k-points, bands at 4 k-points): 19 s on 4 vCPUs (AMD EPYC).", "Our DFT code, r²SCAN DFPT Γ-point phonons, permittivity and Born charges with their ground state (18 atoms, 36 k-points, further k-points of its own for the field's response): 38 s on 16 vCPUs (AMD EPYC).", "pydefect, finite-size charge corrections, 15 runs: 2 to 4 s each on 4 vCPUs, summing to 38 s.", "Its runs, timed or not, include those on the perfect crystal, and any on an element, but not those behind its hull of competing phases."]}}